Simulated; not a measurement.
{"formula": "Zr15VO32", "space_group": "P1", "property": "surface energy and band edges", "of": {"face": "(1 2 0)", "terminations": ["O, with Zr4O10 at 0.30 Å beneath it as cut", "Zr3O12, with Zr3V at 0.32 Å beneath it as cut"]}, "method": {"name": "r²SCAN+U (U = 1 eV on V) on a slab", "program": "dft"}, "notes": ["The cut breaks 14.1 Zr–O (2.06 to 2.33 Å) and 1.3 V–O (2.12 to 2.29 Å) bonds per nm², for the two new faces together.", "The slab's two sides differ, so its energy and stress are their means, and any pair of numbers is in the order of the terminations.", "With a U, the d or f electrons at a face may have several states, and no other was sought.", "The slab is bare and stoichiometric. A learned potential (PET-OMat) chose its cut.", "The remaining notes are on the crystal's structure and ground state.", "r²SCAN+U can choose the wrong magnetic order, or give one to a crystal that really has none.", "A U can give moments to a compound with one d electron that really has none, as it does the metal SrVO₃, and VO₂, whose ions really pair."], "caution": "Some of these results are doubtful; see the notes after them.", "structure": {"cell": {"a": 5.176, "b": 10.287, "c": 10.709, "alpha": 98.96, "beta": 90.37, "gamma": 90.63}, "sites": [["Zr", "1a", 0, 0, 0], ["Zr", "1a", 0.0085, 0.0003, 0.5019], ["Zr", "1a", -0.002, 0.5074, 0.0067], ["Zr", "1a", 0.4194, 0.997, 0.7527], ["Zr", "1a", 0.4226, 0.5014, 0.254], ["Zr", "1a", 0.4222, 0.0012, 0.2502], ["Zr", "1a", 0.4922, 0.7256, 0.0388], ["Zr", "1a", 0.5141, 0.223, 0.5391], ["Zr", "1a", 0.5067, 0.7232, 0.5465], ["Zr", "1a", 0.5066, 0.2296, 0.0397], ["Zr", "1a", 0.914, 0.7165, 0.7937], ["Zr", "1a", 0.9181, 0.7271, 0.2932], ["Zr", "1a", 0.9265, 0.225, 0.7896], ["Zr", "1a", 0.9265, 0.2259, 0.2897], ["Zr", "1a", 1.0089, 0.5026, 0.5065], ["V", "1a", 0.4219, 0.4804, 0.7384], ["O", "1a", 0.1376, 0.8944, 0.8248], ["O", "1a", 0.1421, 0.8961, 0.3256], ["O", "1a", 0.1501, 0.3947, 0.3271], ["O", "1a", 0.1781, 0.4075, 0.8179], ["O", "1a", 0.2149, 0.14, 0.6591], ["O", "1a", 0.2068, 0.6373, 0.1666], ["O", "1a", 0.2091, 0.1404, 0.1577], ["O", "1a", 0.22, 0.6283, 0.6684], ["O", "1a", 0.1743, 0.6532, 0.9271], ["O", "1a", 0.2181, 0.1406, 0.9074], ["O", "1a", 0.2177, 0.6392, 0.4149], ["O", "1a", 0.2247, 0.1386, 0.4082], ["O", "1a", 0.2849, 0.3978, 0.0721], ["O", "1a", 0.284, 0.8942, 0.5755], ["O", "1a", 0.2768, 0.897, 0.0758], ["O", "1a", 0.304, 0.3962, 0.5751], ["O", "1a", 0.6594, 0.3396, 0.7161], ["O", "1a", 0.6399, 0.8323, 0.2186], ["O", "1a", 0.6502, 0.3342, 0.2162], ["O", "1a", 0.6449, 0.8319, 0.7193], ["O", "1a", 0.6702, 0.5839, 0.879], ["O", "1a", 0.7074, 0.0919, 0.882], ["O", "1a", 0.7087, 0.5877, 0.3862], ["O", "1a", 0.712, 0.0883, 0.3835], ["O", "1a", 0.7261, 0.092, 0.6354], ["O", "1a", 0.7248, 0.5863, 0.6343], ["O", "1a", 0.7179, 0.0906, 0.1324], ["O", "1a", 0.7175, 0.5912, 0.1341], ["O", "1a", 0.7821, 0.8321, 0.4701], ["O", "1a", 0.7671, 0.8337, 0.9665], ["O", "1a", 0.7946, 0.3299, 0.4688], ["O", "1a", 0.7941, 0.3325, 0.9624]], "relaxed_in": "r²SCAN+U (U = 1 eV on V)", "starting_structure": "a calculated one from the Materials Project", "slab": {"atoms": 240, "thickness_A": 18.0, "surface_cell": {"a": 10.71, "b": 14.67, "gamma": 84.0}}}, "values": {"mean_surface_energy_J_per_m2": null, "ionisation_energy_eV": null, "electron_affinity_eV": null}, "ground_state": {"method": "r²SCAN+U", "program": "dft", "energy_above_hull_meV_per_atom": 17, "magnetic_order": "ferromagnetic", "kind_of_order_is_decided_in_this_method": false}, "notes_on_the_results": {"notes": ["As cut, the slab has an electric field inside, from a polar cut or from charge that passes between its sides, and it wasn't relaxed. Another termination of this face needn't have one. Such a field tilts a slab's levels, and makes its energy depend on its thickness. So its figures are unreliable, and none is given as a value.", "The remaining notes are on the crystal's structure and ground state.", "The magnetic order is undecided, since the lowest states are too close to rank with confidence."], "on_the_method": {"known_error": "None applies, since it gives no value."}}, "run_times": {"this_property": ["The learned potential PET-OMat, first guess at the structure, which DFT may not use (48 atoms): 23 s on 4 vCPUs (AMD EPYC).", "The learned potential PET-OMat, screening and relaxations of candidate slabs, 12 runs: from 8 s (at most 96 atoms) to 13 min (at most 200 atoms, 15 faces) on 16 vCPUs, summing to 43 min.", "r²SCAN+U single point, 14 runs (spin-polarised): from 36 s (48 atoms, 28 k-points) to 43 min (288 atoms, 4 k-points, cell with vacuum) on 16 vCPUs, summing to 3.0 h.", "r²SCAN+U single point, 5 runs (spin-polarised): from 5.2 min (48 atoms, 432 k-points) to 2.1 h (288 atoms, 22 k-points, cell with vacuum) on 32 vCPUs, summing to 4.0 h.", "r²SCAN+U single point, unfinished (288 atoms, 16 k-points, spin-polarised, cell with vacuum): 32 min on 32 vCPUs (AMD EPYC).", "r²SCAN+U single point with band energies (48 atoms, 12 k-points, bands at 1 k-point, spin-polarised): 18 s on 16 vCPUs (AMD EPYC).", "HSE06 single point with band energies (48 atoms, 12 k-points, bands at 3 k-points, spin-polarised): 4.2 min on 32 vCPUs (Intel Xeon).", "Together these used 205 vCPU-hours.", "These runs were for 8 cuts of its faces together."]}}